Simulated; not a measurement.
{"formula": "KNaMg2Cl6", "space_group": "C2/c", "property": "band gap", "method": {"name": "HSE06, without phonons or spin–orbit coupling, but for the values that name the coupling", "program": "dft"}, "notes": ["Coordinates of k are in the reciprocal axes of the conventional cell."], "structure": {"cell": {"a": 12.944, "b": 12.681, "c": 6.845, "beta": 98.16}, "sites": [["K", "4e", 0, 0.0934, 0.25], ["Na", "4e", 0, 0.7241, 0.25], ["Mg", "8f", 0.1932, 0.4134, 0.2876], ["Cl", "8f", 0.119, 0.2743, 0.1069], ["Cl", "8f", 0.1265, 0.102, 0.6607], ["Cl", "8f", 0.1391, 0.4292, 0.6071]], "relaxed_in": "r²SCAN+rVV10", "starting_structure": "a calculated one from the Alexandria database"}, "values": {"band_gap_eV": 6.06, "gap_type": "indirect, but nearly direct", "valence_top_at": "zone-boundary point k = (1, 0, 0)", "conduction_bottom_at": "Γ", "least_direct_gap_eV": 6.08, "least_direct_gap_at": "Γ", "band_gap_with_spin_orbit_eV": 6.06}, "ground_state": {"method": "r²SCAN+rVV10", "program": "dft", "energy_above_hull_meV_per_atom": 94, "band_gap_eV": 5.29, "magnetic_order": "none"}, "notes_on_the_results": {"notes": ["Spin–orbit coupling doesn't change the gap in r²SCAN on this structure, and so is taken not to change HSE06's."], "on_the_method": {"known_error": "In our tests on 19 halides to which it gave over 6 eV, HSE06 was 2 eV narrower than the measured gap on average."}}, "run_times": {"this_property": ["HSE06 single point with band energies (20 atoms, 12 k-points, bands at 3 k-points): 33 s on 16 vCPUs (Intel Xeon).", "r²SCAN single point (20 atoms, 24 k-points): 24 s on 4 vCPUs (Intel Xeon).", "r²SCAN single point (20 atoms, 75 k-points): 11 s on 16 vCPUs (Intel Xeon).", "r²SCAN single point with band energies (20 atoms, 24 k-points, bands at 56 k-points): 22 s on 16 vCPUs (Intel Xeon).", "r²SCAN single point with band energies (20 atoms, 24 k-points, bands at 10 k-points): 29 s on 4 vCPUs (Intel Xeon).", "r²SCAN+SOC single point with band energies (20 atoms, 24 k-points, with a search for the band edges over many further k-points): 30 s on 16 vCPUs (Intel Xeon).", "Together these used 29 vCPU-minutes.", "Of these, the runs added for a study of the band edges with spin–orbit coupling (methods run: r²SCAN, r²SCAN+SOC) used 20 vCPU-minutes.", "A calculation may also rest on runs that weren't added for it."]}}